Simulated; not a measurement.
{"formula": "C16H16O6", "space_group": "P-1", "property": "band gap", "method": {"name": "HSE06, without phonons or spin–orbit coupling, but for the values that name the coupling", "program": "dft", "known_error": ""}, "notes": ["HSE06's band edges were sought on its k-mesh, at points where the ground state's bands lie at or near their edges, and where its own levels pointed to a narrower gap. So a place that symmetry doesn't fix is usually taken from those bands, and is only rough.", "Coordinates of k are in the reciprocal axes of the conventional cell."], "structure": {"cell": {"a": 6.78, "b": 7.298, "c": 7.922, "alpha": 67.8, "beta": 73.83, "gamma": 73.55}, "sites": [["C", "2i", 0.0057, 0.2664, 0.4056], ["C", "2i", 0.1805, 0.4699, 0.1288], ["C", "2i", 0.2446, 0.6724, 0.0424], ["C", "2i", 0.3426, 0.0428, 0.8159], ["C", "2i", 0.3883, 0.8823, 0.7507], ["C", "2i", 0.3816, 0.2324, 0.6922], ["C", "2i", 0.4679, 0.26, 0.5082], ["C", "2i", 0.4797, 0.9035, 0.5607], ["H", "2i", 0.0593, 0.7267, 0.4547], ["H", "2i", 0.115, 0.7357, 0.6595], ["H", "2i", 0.1008, 0.7883, 0.0471], ["H", "2i", 0.1319, 0.1348, 0.4065], ["H", "2i", 0.28, 0.0278, 0.9607], ["H", "2i", 0.3437, 0.6838, 0.125], ["H", "2i", 0.339, 0.3559, 0.7478], ["H", "2i", 0.5059, 0.5932, 0.5862], ["O", "2i", 0.0867, 0.4486, 0.3048], ["O", "2i", 0.2056, 0.3477, 0.0523], ["O", "2i", 0.3514, 0.6942, 0.8578]], "relaxed_in": "r²SCAN+rVV10", "starting_structure": "a measured one from the Crystallography Open Database"}, "values": {"band_gap_eV": 3.81, "gap_type": "indirect", "valence_top_at": "zone-boundary point k = (0.5, 0.5, 0.5)", "conduction_bottom_at": "zone-boundary point k = (0.5, 0, 0)", "least_direct_gap_eV": 3.97, "least_direct_gap_at": "near k = (0.22, 0.57, 0.52)", "band_gap_with_spin_orbit_eV": 3.81}, "ground_state": {"method": "r²SCAN+rVV10", "program": "dft", "energy_above_hull_meV_per_atom": 226, "band_gap_eV": 3.11, "magnetic_order": "none"}, "notes_on_the_results": {"notes": ["Spin–orbit coupling doesn't change the gap in r²SCAN on this structure, and so is taken not to change HSE06's.", "The remaining notes are on the crystal's structure and ground state.", "Its volume ends 8% smaller than in the measured structure from which it began. The calculation leaves out thermal and zero-point expansion."]}, "run_times": {"this_property": ["HSE06 single point with band energies (38 atoms, 3×3×3 k-mesh, bands at 10 k-points): 39 s on 16 vCPUs (Intel Xeon).", "r²SCAN single point, 2 runs (38 atoms): 7 s (36 k-points) and 17 s (144 k-points) on 16 vCPUs (Intel Xeon).", "r²SCAN single point with band energies, 3 runs (38 atoms, 36 k-points): from 10 s (bands at 67 k-points) to 15 s (bands at 144 k-points) on 16 vCPUs, summing to 35 s.", "r²SCAN+SOC single point with band energies (38 atoms, 36 k-points, with a search for the band edges over many further k-points): 43 s on 16 vCPUs (Intel Xeon).", "Together these used 38 vCPU-minutes.", "Of these, the runs added for a study of the band edges with spin–orbit coupling (methods run: r²SCAN, r²SCAN+SOC) used 27 vCPU-minutes.", "A calculation may also rest on runs that weren't added for it."]}}